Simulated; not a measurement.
{"material": "amorphous Si₇₉Ti₂₁ oxide", "family": "silicate glasses and oxynitrides", "design": {"base": "Si", "second": "Ti", "second_percent": 21, "third": null, "third_percent": 0, "fourth": null, "fourth_percent": 0, "nitrogen": 0}, "nominal_atomic_percent": {"O": 66.67, "Si": 26.33, "Ti": 7.0}, "method": "One cell of this glass, which learned potentials quenched from the melt and DFT then relaxed. One cell's values scatter about the glass's. Springs kept the hot anions from pairing. So fast a quench leaves more disorder than a real glass has, and the composition may really crystallise or unmix. VASP then calculated the cells in r²SCAN+rVV10 at one k-point, without spin. A cell counts as relaxed if no force is over 0.15 eV/Å. A learned potential proposes how the ions follow a strain or a field, and directions in which it slides are pinned. That can leave one cell's modulus a fifth too high. The moduli are Voigt's averages, an upper bound. Neighbours are counted within 1.32 times the cation's usual distance to its three nearest anions, and their means are over the cations. The mean bond length averages each kind of bond's median. The formation energy is from the elements' crystals and molecules, whose runs had their own cutoff and k-meshes, with no correction. The electrons' responses are plain r²SCAN's. The spectrum is of independent electrons on a finer mesh, with the empty bands raised by HSE06's shift. Tauc's line is fitted where α is 30,000 to 200,000 per cm, and no gap is given where it ends well below the cells' lowest transitions. The index is at 633 nm, from ε∞ in a finite field, with that spectrum's dispersion.", "check_against_measurements": {"summary": "Against measurements on dense films and bulk glasses of oxides and oxynitrides, this method's mean error, and its root-mean-square error in a change, were: density 1% low and 5% (45 cases); Young's modulus 18% low and 21% (29 cases); index 1% high and 3% (34 cases); dielectric constant κ 3% low and 37% (76 cases); Tauc gap 13% low and 23% (31 cases, and 1 with no value). Over amorphous materials of all sorts, they were 1% high and 2% for 50 bond lengths, and 1% high and 13% for 53 coordination numbers. No formation energy or thermal conductivity was compared.", "properties": {"density": {"bar": "met", "least_change_taken_as_resolved": "12%"}, "Young's modulus": {"bar": "missed, with an error in a change of 21% (23% among films), against a bar of 11% and 64% for predicting no change", "least_change_taken_as_resolved": "26%"}, "refractive index": {"bar": "missed, with an error in a change of 4.1% among films, against a bar of 3.5% and 19% for predicting no change", "least_change_taken_as_resolved": "7%"}, "dielectric constant κ": {"bar": "missed, with an error in a change of 37% (45% among films), against a bar of 15% and 90% for predicting no change", "least_change_taken_as_resolved": "57%"}, "Tauc gap": {"bar": "missed, with an error in a change of 23%, against a bar of 9% and 39% for predicting no change", "least_change_taken_as_resolved": "26%"}, "mean bond length": {"bar": "missed, with an error in a change of 2.7% among films, against a bar of 2% and 22% for predicting no change", "least_change_taken_as_resolved": "4%"}, "mean coordination number": {"bar": "missed, with an error in a change of 13% (15% among films), against a bar of 10% and 69% for predicting no change", "least_change_taken_as_resolved": "17%"}}}, "atoms_in_the_cell": {"O": 66, "Si": 26, "Ti": 7}, "density_g_per_cm3": 2.445, "youngs_modulus_gpa": 56.996, "mean_coordination": 4.03, "mean_bond_length_angstrom": 1.665, "formation_energy_ev_per_atom": -3.025, "bulk_modulus_gpa": 29.229, "shear_modulus_gpa": 24.253, "failures": [], "structure_from_the_learned_potential": {"cubic_cell_side_angstrom": 11.314, "positions_angstrom": {"O": [[0.23, 9.496, 4.771], [4.738, 0.958, 10.599], [1.636, 8.63, 2.521], [5.776, 3.439, 10.141], [3.227, 1.895, 1.186], [10.823, 4.09, 3.35], [3.962, 5.689, 6.662], [4.333, 8.461, 9.986], [1.803, 3.975, 0.396], [5.687, 8.45, 5.303], [2.325, 7.13, 8.818], [8.968, 1.225, 10.816], [6.172, 9.668, 7.688], [1.552, 3.654, 9.029], [3.713, 10.239, 3.435], [0.027, 1.562, 2.777], [2.557, 0.692, 5.037], [6.442, 6.085, 5.867], [9.797, 0.304, 4.522], [2.19, 9.816, 9.044], [5.866, 3.533, 3.574], [6.34, 1.303, 8.589], [8.029, 7.581, 4.271], [0.135, 9.805, 7.398], [1.635, 5.223, 6.226], [2.183, 1.267, 10.127], [3.91, 8.487, 7.387], [2.985, 10.69, 0.615], [8.222, 6.59, 7.646], [8.396, 8.295, 1.782], [0.058, 8.577, 9.765], [0.593, 6.171, 10.774], [9.0, 0.546, 2.092], [0.758, 2.552, 5.129], [3.706, 5.122, 9.982], [10.622, 6.348, 8.603], [10.989, 10.303, 2.452], [3.915, 2.449, 8.603], [1.716, 1.552, 7.452], [4.946, 1.128, 3.959], [1.643, 7.985, 6.142], [8.592, 10.744, 8.939], [5.809, 6.545, 3.371], [8.465, 4.241, 4.425], [4.551, 10.668, 5.925], [3.226, 3.066, 5.935], [7.894, 0.117, 6.32], [9.33, 9.937, 11.274], [5.819, 6.043, 11.08], [9.272, 2.365, 6.057], [8.792, 3.341, 1.847], [4.478, 8.296, 1.395], [7.053, 8.616, 10.958], [5.959, 5.529, 8.529], [7.567, 4.097, 6.979], [1.973, 3.304, 2.938], [4.033, 4.413, 1.637], [9.428, 7.308, 10.845], [11.078, 11.127, 9.669], [3.511, 5.064, 4.234], [6.516, 1.662, 1.799], [10.328, 7.653, 6.346], [9.946, 4.997, 6.444], [10.524, 7.754, 3.194], [7.501, 1.6, 4.241], [8.98, 5.838, 2.462]], "Si": [[5.095, 9.284, 6.552], [6.502, 7.183, 4.692], [3.261, 0.834, 11.281], [6.985, 5.586, 7.297], [9.786, 6.409, 7.231], [8.834, 3.913, 5.972], [9.261, 4.363, 3.02], [3.1, 4.651, 5.736], [3.181, 8.539, 8.884], [8.975, 7.369, 2.96], [2.31, 2.227, 8.813], [9.524, 11.137, 10.205], [10.317, 0.335, 2.993], [10.822, 7.093, 10.032], [0.543, 9.88, 8.967], [3.957, 0.029, 4.582], [8.581, 8.532, 0.195], [5.221, 2.043, 9.479], [5.318, 4.998, 9.929], [2.039, 1.945, 5.91], [2.771, 3.397, 1.542], [0.229, 9.0, 3.23], [6.191, 1.958, 3.375], [0.552, 2.882, 3.553], [0.219, 8.736, 6.183], [8.616, 1.096, 5.283]], "Ti": [[5.459, 7.824, 11.245], [4.899, 4.967, 3.134], [8.227, 1.786, 1.127], [3.175, 9.437, 1.938], [7.192, 11.149, 7.932], [1.906, 4.977, 10.238], [2.452, 6.662, 7.03]]}}, "structure_relaxed_by_dft": {"cubic_cell_side_angstrom": 11.294, "positions_angstrom": {"O": [[0.258, 9.463, 4.743], [4.736, 0.949, 10.563], [1.644, 8.579, 2.485], [5.757, 3.437, 10.125], [3.238, 1.875, 1.197], [10.801, 4.102, 3.327], [3.966, 5.622, 6.686], [4.312, 8.433, 9.981], [1.784, 3.931, 0.393], [5.665, 8.447, 5.278], [2.296, 7.134, 8.796], [8.935, 1.24, 10.78], [6.156, 9.636, 7.685], [1.548, 3.666, 8.996], [3.697, 10.218, 3.417], [0.015, 1.577, 2.745], [2.512, 0.672, 5.012], [6.426, 6.1, 5.878], [9.79, 0.302, 4.499], [2.201, 9.824, 9.022], [5.854, 3.527, 3.566], [6.336, 1.307, 8.549], [8.029, 7.581, 4.285], [0.161, 9.798, 7.369], [1.636, 5.21, 6.193], [2.176, 1.28, 10.117], [3.908, 8.453, 7.377], [2.989, 10.65, 0.594], [8.224, 6.586, 7.644], [8.347, 8.299, 1.783], [0.064, 8.59, 9.748], [0.626, 6.206, 10.801], [8.971, 0.533, 2.069], [0.724, 2.545, 5.116], [3.683, 5.127, 9.971], [10.627, 6.334, 8.616], [10.999, 10.291, 2.43], [3.901, 2.447, 8.572], [1.694, 1.535, 7.442], [4.927, 1.124, 3.975], [1.679, 7.966, 6.126], [8.577, 10.695, 8.927], [5.827, 6.539, 3.354], [8.454, 4.235, 4.434], [4.507, 10.644, 5.928], [3.202, 3.033, 5.904], [7.878, 0.083, 6.297], [9.326, 9.944, 11.273], [5.801, 6.033, 11.1], [9.248, 2.347, 6.06], [8.751, 3.32, 1.863], [4.502, 8.267, 1.42], [7.044, 8.627, 10.912], [5.949, 5.552, 8.541], [7.543, 4.098, 6.979], [1.978, 3.297, 2.945], [4.028, 4.403, 1.621], [9.425, 7.317, 10.847], [11.061, 11.139, 9.64], [3.529, 5.066, 4.227], [6.484, 1.635, 1.799], [10.344, 7.63, 6.348], [9.942, 4.975, 6.462], [10.499, 7.743, 3.154], [7.49, 1.591, 4.231], [8.927, 5.832, 2.455]], "Si": [[5.08, 9.264, 6.54], [6.497, 7.179, 4.687], [3.262, 0.827, 11.26], [6.973, 5.591, 7.305], [9.789, 6.394, 7.24], [8.819, 3.901, 5.983], [9.232, 4.362, 3.016], [3.103, 4.621, 5.718], [3.173, 8.529, 8.867], [8.943, 7.366, 2.951], [2.296, 2.23, 8.793], [9.507, 11.132, 10.184], [10.299, 0.337, 2.963], [10.824, 7.101, 10.036], [0.551, 9.889, 8.943], [3.926, 0.025, 4.575], [8.563, 8.542, 0.198], [5.212, 2.043, 9.444], [5.298, 5.002, 9.931], [2.001, 1.924, 5.893], [2.769, 3.378, 1.542], [0.242, 8.975, 3.2], [6.172, 1.945, 3.375], [0.543, 2.888, 3.538], [0.249, 8.717, 6.164], [8.603, 1.079, 5.272]], "Ti": [[5.46, 7.821, 11.231], [4.904, 4.966, 3.11], [8.188, 1.78, 1.115], [3.18, 9.401, 1.921], [7.181, 11.115, 7.917], [1.885, 4.962, 10.238], [2.46, 6.628, 7.022]]}}, "run_times": ["melt and quench on the learned potential PET-MAD-S 1.6 (with VASP's single points, to correct its pressure), 5 runs (99 to 102 atoms): 6,214 to 8,529 s each on 4 vCPUs (AMD EPYC).", "r²SCAN+rVV10 relaxation in VASP, 6 runs (99 to 102 atoms): 261 to 1,755 s each on 16 vCPUs (AMD EPYC, Intel Xeon).", "r²SCAN response to a field in VASP, 4 runs (99 to 102 atoms): 995 to 1,999 s each on 16 vCPUs (AMD EPYC, Intel Xeon).", "r²SCAN response to a field in VASP (again, by damped steps, as the Born charges had missed their sum rule), 3 runs (99 to 102 atoms): 1,167 to 2,003 s each on 16 vCPUs (AMD EPYC, Intel Xeon).", "r²SCAN+rVV10 force constants in VASP, 4 runs (99 to 102 atoms): 426 to 1,009 s each on 16 vCPUs (AMD EPYC, Intel Xeon).", "r²SCAN+rVV10 elastic constants in VASP, 6 runs (99 to 102 atoms): 808 to 1,537 s each on 16 vCPUs (AMD EPYC, Intel Xeon).", "HSE06 levels in VASP, 4 runs (99 to 102 atoms): 139 to 212 s each on 16 vCPUs (AMD EPYC, Intel Xeon).", "r²SCAN optical spectrum in VASP, 4 runs (99 to 102 atoms): 468 to 891 s each on 16 vCPUs (AMD EPYC, Intel Xeon).", "r²SCAN response to a field in VASP (again, by damped steps, as the Born charges had missed their sum rule), with no result: 2,226 s on 16 vCPUs (AMD EPYC).", "melt and quench on the learned potential PET-MAD-S 1.6 (99 atoms): 4,673 s on 4 vCPUs (AMD EPYC)."]}